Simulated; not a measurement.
{"formula": "LaSnSb2", "space_group": "P4/mmm", "property": "Bader charges", "method": {"name": "r²SCAN+rVV10, with Bader's analysis of the density", "program": "our DFT code", "known_error": "In our tests on over 100 crystals, our DFT code's and VASP's mean charges of an element differed by 0.01 e in the median, and by about 0.3 e at most, in perchlorates, where our DFT code's match a calculation with all the electrons."}, "notes": ["A Bader charge is not an oxidation state: in a salt it's usually smaller, and in an alloy it also counts how the atoms share the space.", "Our own script averages the atoms' charges, and gives any maximum of the density on a bond between two like atoms of a non-metal or metalloid to those atoms.", "Electrons between the atoms, as in an electride, count as an atom's unless the density has a maximum there.", "The values leave out spin–orbit coupling."], "values": {"mean_charges_e": {"La": 1.47, "Sn": -0.08, "Sb": -0.69}, "mean_basin_volumes_Å3": {"La": 22.4, "Sn": 27.2, "Sb": 30.9}}, "structure": {"cell": {"a": 5.028, "c": 4.406}, "sites": [["La", "1a", 0, 0, 0], ["Sn", "1c", 0.5, 0.5, 0], ["Sb", "2e", 0, 0.5, 0.5]], "relaxed_in": "r²SCAN+rVV10", "starting_structure": "a calculated one from the Alexandria database"}, "ground_state": {"method": "r²SCAN+rVV10", "program": "our DFT code", "energy_above_hull_meV_per_atom": 107, "magnetic_order": "none"}, "run_times": {"this_property": ["Our DFT code, r²SCAN+rVV10 single point with Bader charges (4 atoms, 1,936 k-points): 32 s on 4 vCPUs (Intel Xeon)."]}}